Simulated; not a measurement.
{"series": "Molecular crystals with Si bonded to C, Cl, Si, and no metal", "what_changes": "the molecule", "about": "These values are gathered from the members' own records, and the series may have further members that aren't given here. A pair of members is compared in the methods that have both. The methods disagree on it if two put it in opposite orders, each by more than any stated margin, and it's otherwise too close to tell if one is within that margin. Signs are counted likewise. A percentage is null where the mean size is within the margin. Agreement between methods doesn't show that they're right.", "quantities": [{"quantity": "the static energy of sublimation, in kJ/mol", "methods_and_checks": ["Plane-wave PAW DFT in VASP 6.6.1, at 520 eV, without spin–orbit coupling. rev-vdW-DF2 relaxed the crystal, with its cell and in its starting symmetry unless a mode at Γ proved clearly unstable, and the free molecule. r²SCAN-D4, r²SCAN+rVV10 and, in all but the dearest crystals, PBE0-D4 are single points on those structures. The compound is taken to stay this crystal and to evaporate whole: melting, other crystal forms, the loss of a ligand and decomposition weren't calculated, so a value doesn't show that it can be sublimed. In a check against measurements, rev-vdW-DF2 met our marks for enthalpies and temperatures, but missed our mark for changes between like compounds. They're mostly halides, carbonyls, cyclopentadienyls and β-diketonates, with no amide or alkoxide. Some vibrations, single points and gases' shapes were redone after its first scores. On 69 measured crystals the enthalpy's mean error was 13% in rev-vdW-DF2, 13% in r²SCAN-D4, 19% in r²SCAN+rVV10 and 11% in PBE0-D4, with biases of +8%, +3%, +17% and +3%. Part of that is the measurements', as two of one compound differ by 13% on average, in the 39 that have several. In rev-vdW-DF2 the change between 92 like pairs was off by 14 kJ/mol (81% of its mean size), with the right sign in 40 of the 53 changes of 10 kJ/mol or more. On 29, the kelvins at which a measured pressure is reached were off by 8%, 12%, 8% and 12%, in that order of methods, and the pressures by a mean 1.0, 1.6, 1.0 and 1.7 powers of ten. For the 16 metal-organics, hypothetical packings included, log10 of the calculated pressure over the measured one averaged +1.2, +1.9, +0.1 and +2.4, and 9 M(acac)3's entropies of sublimation were 12 to 20% too high, which r²SCAN+rVV10's high enthalpies offset. Hypothetical packings were off by 24% in 25 enthalpies and 15% in 6 temperatures, in rev-vdW-DF2. The worst temperature, ZrBr4's, was off by -44%."], "members": [{"member": "C9H27ClSi4 (C[Si](C)(C)[Si](Cl)([Si](C)(C)C)[Si](C)(C)C) in Pa-3, COD 7002656", "rev-vdW-DF2": 99.1, "r²SCAN-D4": 84.0, "r²SCAN+rVV10": 94.2, "PBE0-D4": 86.1}, {"member": "C8H18Cl4Si2 (CC(C)(C)[Si](Cl)(Cl)[Si](Cl)(Cl)C(C)(C)C) in P-1, COD 7010759", "note": "Free C8H18Cl4Si2 has 1 mode under 15 cm⁻¹ in size. Unless it's only a group's turning, such a mode swings too far in the harmonic model, and each may overstate the pressure two to four times.", "rev-vdW-DF2": 100.2, "r²SCAN-D4": 84.3, "r²SCAN+rVV10": 98.2, "PBE0-D4": 84.2}], "agreement": {"margin": 2.0, "all methods": {"on_each_member's_sign": {"agree": 2, "disagree": 0}, "on_each_pair's_order": {"agree": 0, "disagree": 0, "too_close_to_tell": 1}}, "r²SCAN-D4 against rev-vdW-DF2": {"on_each_member's_sign": {"agree": 2, "disagree": 0}, "on_each_pair's_order": {"agree": 0, "disagree": 0, "too_close_to_tell": 1}, "mean_difference": -15.5, "mean_absolute_difference_as_percent_of_the_mean_size": 15.6, "mean_absolute_difference_in_changes_between_members_as_percent_of_their_mean_size": null}, "r²SCAN+rVV10 against rev-vdW-DF2": {"on_each_member's_sign": {"agree": 2, "disagree": 0}, "on_each_pair's_order": {"agree": 0, "disagree": 0, "too_close_to_tell": 1}, "mean_difference": -3.45, "mean_absolute_difference_as_percent_of_the_mean_size": 3.5, "mean_absolute_difference_in_changes_between_members_as_percent_of_their_mean_size": null}, "PBE0-D4 against rev-vdW-DF2": {"on_each_member's_sign": {"agree": 2, "disagree": 0}, "on_each_pair's_order": {"agree": 0, "disagree": 0, "too_close_to_tell": 1}, "mean_difference": -14.5, "mean_absolute_difference_as_percent_of_the_mean_size": 14.6, "mean_absolute_difference_in_changes_between_members_as_percent_of_their_mean_size": null}}}]}